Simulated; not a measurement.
{"formula": "Ti4NbSiSb2", "space_group": "I4/mcm", "property": "electric field gradients and quadrupole couplings", "method": {"name": "r²SCAN", "program": "dft", "known_error": "In our tests on 74 crystals, 83 quadrupole couplings of various elements lay typically 10% from the measured ones, and within 25% four times in five, though small ones can be far off."}, "notes": ["The gradients are for atoms at rest. Vzz is the tensor's principal value of largest size. A coupling is the size of eQVzz/h, for the isotope's tabulated quadrupole moment Q (Stone, IAEA, INDC(NDS)-0833, 2021).", "Spin–orbit coupling is left out, which can move the gradients at and beside Sb. In our tests it moved some heavy elements' by next to nothing, and Bi's in Bi₂Se₃ by over half."], "caution": "Some of these results are doubtful; see the notes after them.", "values": {"sites": {"Ti": {"Vzz_1e21_V_per_m2": 0.88, "asymmetry": 0.58, "isotope": "49Ti", "quadrupole_coupling_size_MHz": 5.28, "highest_NQR_line_MHz": 1.09}, "Nb": {"Vzz_1e21_V_per_m2": null}, "Si": {"Vzz_1e21_V_per_m2": 3.91, "asymmetry": 0.0}, "Sb": {"Vzz_1e21_V_per_m2": 14.9, "asymmetry": 0.45, "Vzz_axis": "along c", "isotope": "121Sb", "quadrupole_coupling_size_MHz": 195, "highest_NQR_line_MHz": 56.5}}}, "structure": {"cell": {"a": 10.398, "c": 5.182}, "sites": [["Ti", "16k", 0.0694, 0.2107, 0], ["Nb", "4b", 0, 0.5, 0.25], ["Si", "4a", 0, 0, 0.25], ["Sb", "8h", 0.1691, 0.6691, 0]], "relaxed_in": "r²SCAN", "starting_structure": "a calculated one, made by putting other elements into a structure from the Materials Project or the Crystallography Open Database and relaxing it with the learned potential PET-OMat"}, "ground_state": {"method": "r²SCAN", "program": "dft", "energy_above_hull_meV_per_atom": 24, "magnetic_order": "none"}, "notes_on_the_results": {"notes": ["In 10²¹ V/m², Vzz comes out as −0.07 (asymmetry 0.00) at Nb. That isn't given as a value, since it changes much with the k-points.", "By Löwdin's projections, Sb's p orbital along the axis of Vzz holds 1.21 electrons, and the two across it 1.27 each on average. These counts move charge from anions to cations, so they compare only between sites with like neighbours, and to about 0.03 electron. In our tests an imbalance of under 0.2 electron followed the gradient poorly.", "At Ti and Si, a coarser mesh of k-points may change the gradient by up to a quarter, or by 0.04 × 10²¹ V/m² where it is small."]}, "run_times": {"this_property": ["r²SCAN single point with electric field gradients (16 atoms, 648 k-points): 16 s on 16 vCPUs (AMD EPYC).", "r²SCAN single point with electric field gradients (16 atoms, 320 k-points): 23 s on 4 vCPUs (AMD EPYC).", "r²SCAN single point (16 atoms, 320 k-points): 41 s on 4 vCPUs (AMD EPYC).", "Together these used 8.5 vCPU-minutes."]}}